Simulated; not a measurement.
{"formula": "BaAl2Si2O8", "space_group": "P-3m1", "property": "refractive index and optical absorption", "method": {"name": "r²SCAN by independent particles, moved to HSE06's gap, without excitons, local fields, phonons or spin–orbit coupling", "program": "dft", "known_error": "In our tests on 54 crystals with direct gaps over 1.2 eV, it missed the refractive index measured below the gap by 3% on average, while Abbe numbers were about a quarter too high, and absorption near the edge was often only half the measured."}, "notes": ["The remaining notes are on the crystal's structure and ground state.", "The gap in r²SCAN is typically 20 to 30% too narrow, by our tests."], "values": {"refractive_index_at_long_wavelengths": 1.56, "electronic_permittivity": 2.42, "refractive_index_at_589_nm": 1.57, "birefringence_at_long_wavelengths": 0.002, "birefringence_at_589_nm": 0.002, "abbe_number": 70, "onset_of_direct_absorption_at_1_per_μm_eV": 6.92, "onset_above_band_gap_eV": 0.92, "onset_of_direct_absorption_at_10_per_μm_eV": 8.11, "direct_absorption_at_589_nm_per_μm": 0, "efficiency_of_an_ideal_solar_cell_0.5_μm_thick_by_direct_absorption_percent": 0.0}, "measured": ["Measured on BaAl2Si2O8 (celsian, C2/c): refractive index 1.59 (at 589 nm, single listed value).", "Measured on BaAl2Si2O8 (celsian, C2/c): refractive index 1.59 (at 589 nm, single value for birefringent crystal).", "Measured on BaAl2Si2O8 (celsian, C2/c): size of the birefringence 0.01 (at 589 nm)."], "structure": {"cell": {"a": 5.373, "c": 7.719}, "sites": [["Ba", "1a", 0, 0, 0], ["Al", "2d", "1/3", "2/3", 0.2926], ["Si", "2d", "1/3", "2/3", 0.7196], ["O", "2d", "1/3", "2/3", 0.5136], ["O", "6i", 0.4951, 0.5049, 0.7992]], "relaxed_in": "r²SCAN", "starting_structure": "a calculated one from the Materials Project"}, "ground_state": {"method": "r²SCAN", "program": "dft", "energy_above_hull_meV_per_atom": 19, "magnetic_order": "none"}, "notes_on_the_results": {"notes": ["Every transition is moved up by 1.10 eV, which makes the least direct gap 6.00 eV, as in HSE06. That is also its band gap.", "The transition across r²SCAN's least direct gap, at Γ, is forbidden or nearly so: its Kane energy 2|p|²/m is under 0.01 eV. The first transition at that point whose mean Kane energy is 1 eV or more lies 1.41 eV higher.", "Direct absorption that is under 1 per μm, but can still matter in a thick piece, begins at the least direct gap of 6.00 eV.", "Some polarisation reaches 1 per μm at 6.78 eV, and at 7.41 eV all of them do, a spread of 0.63 eV. By axis, it is first reached at 6.78 eV across c and 7.41 eV along c.", "Up to 13 eV, the mean ε₂, smoothed by 0.1 eV, has peaks of 2.2 at 9.0 eV, 2.3 at 9.9 eV and 1.9 at 11.2 eV.", "The onsets share the error of HSE06's gap. In our tests on crystals other than halides to which it gave 4 to 6 eV, HSE06 missed 14 measured band gaps by 0.4 eV on average, nearly always too narrow, and 28 edges of absorption by as much, either way.", "The remaining notes are on the crystal's structure and ground state.", "The crystal lies 19 meV per atom above another structure of this formula, a measured one (COD 9010021) in space group P2_1/c."]}, "run_times": {"this_property": ["HSE06 single point with band energies (13 atoms, 36 k-points, bands at 3 k-points): 13 s on 16 vCPUs (AMD EPYC).", "r²SCAN single point with independent-particle optics (13 atoms, 108 k-points, 82 bands, k·p interpolation between the k-points): 30 s on 4 vCPUs (AMD EPYC).", "r²SCAN single point with independent-particle optics (13 atoms, 108 k-points, 1 k-point for the optics, 31 empty bands): 10 s on 4 vCPUs (AMD EPYC).", "Together these used 6.1 vCPU-minutes."]}}